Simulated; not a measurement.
{"series": "Loss of L from SbCl3L as a neutral molecule, in the gas", "what_changes": "the ligand L", "about": "These values are gathered from the members' own records, and the series may have further members that aren't given here. A pair of members is compared in the methods that have both. The methods disagree on it if two put it in opposite orders, each by more than any stated margin, and it's otherwise too close to tell if one is within that margin. Signs are counted likewise. A percentage is null where the mean size is within the margin. Agreement between methods doesn't show that they're right.", "quantities": [{"quantity": "the reaction's enthalpy at 298 K, in kJ/mol", "methods_and_checks": ["Single points, in Gaussian bases, on PBE0-D3(BJ) structures, with shared vibrational and spin–orbit terms. CCSD(T) is in a triple-zeta basis, with MP2's correction to quadruple zeta. A member may never have been made. The check that follows covers only the members that are marked as within it. On 25 measured binding enthalpies of neutral ligands (mostly CO on transition metals, and amines and ethers on group 13), ωB97M-V is off by a mean of 13 kJ/mol (12%), and misses the marks that were set beforehand."], "members": [{"member": "SbCl3(C2H4) (L = C2H4, ethylene)", "note": "In the lowest form found, C2H4 is only loosely held, over 1.3 times the sum of the covalent radii from the centre.", "ωB97M-V": 14.6, "PBE0-D3(BJ)": 16.5, "r²SCAN-D4": 14.0, "ωB97M(2)": 13.3, "CCSD(T)": 13.7}, {"member": "SbCl3(CO) (L = CO, carbonyl)", "note": "In the lowest form found, CO is only loosely held, over 1.3 times the sum of the covalent radii from the centre.", "ωB97M-V": 8.0, "PBE0-D3(BJ)": 9.3, "r²SCAN-D4": 6.9, "ωB97M(2)": 7.2, "CCSD(T)": 6.7}, {"member": "SbCl3(PH3) (L = PH3, phosphine)", "note": "In the lowest form found, PH3 is only loosely held, over 1.3 times the sum of the covalent radii from the centre.", "ωB97M-V": 14.3, "PBE0-D3(BJ)": 19.3, "r²SCAN-D4": 15.1, "ωB97M(2)": 13.4, "CCSD(T)": 13.0}, {"member": "SbCl3(PMe3) (L = PMe3, trimethylphosphine)", "ωB97M-V": 50.4, "PBE0-D3(BJ)": 75.0, "r²SCAN-D4": 69.5, "ωB97M(2)": 51.1, "CCSD(T)": 52.6}, {"member": "SbCl3(NH3) (L = NH3, ammine)", "ωB97M-V": 40.2, "PBE0-D3(BJ)": 42.5, "r²SCAN-D4": 42.0, "ωB97M(2)": 38.5, "CCSD(T)": 36.8}, {"member": "SbCl3(NH2Me) (L = NH2Me, methylamine)", "ωB97M-V": 51.7, "PBE0-D3(BJ)": 54.7, "r²SCAN-D4": 54.4, "ωB97M(2)": 51.2, "CCSD(T)": 50.1}, {"member": "SbCl3(NHMe2) (L = NHMe2, dimethylamine)", "ωB97M-V": 58.0, "PBE0-D3(BJ)": 60.4, "r²SCAN-D4": 59.6, "ωB97M(2)": 58.7, "CCSD(T)": 58.8}, {"member": "SbCl3(NMe3) (L = NMe3, trimethylamine)", "ωB97M-V": 59.3, "PBE0-D3(BJ)": 60.2, "r²SCAN-D4": 58.6, "ωB97M(2)": 60.8, "CCSD(T)": 61.8}, {"member": "SbCl3(py) (L = py, pyridine)", "ωB97M-V": 47.8, "PBE0-D3(BJ)": 50.1, "r²SCAN-D4": 48.8, "ωB97M(2)": 49.2, "CCSD(T)": 48.2}, {"member": "SbCl3(NCMe) (L = NCMe, acetonitrile)", "note": "In the lowest form found, NCMe is only loosely held, over 1.3 times the sum of the covalent radii from the centre.", "ωB97M-V": 30.0, "PBE0-D3(BJ)": 30.0, "r²SCAN-D4": 28.8, "ωB97M(2)": 27.9, "CCSD(T)": 28.2}, {"member": "SbCl3(OH2) (L = OH2, aqua)", "note": "In the lowest form found, OH2 is only loosely held, over 1.3 times the sum of the covalent radii from the centre.", "ωB97M-V": 30.1, "PBE0-D3(BJ)": 29.3, "r²SCAN-D4": 30.7, "ωB97M(2)": 27.6, "CCSD(T)": 25.7}, {"member": "SbCl3(OMe2) (L = OMe2, dimethyl ether)", "note": "In the lowest form found, OMe2 is only loosely held, over 1.3 times the sum of the covalent radii from the centre.", "ωB97M-V": 37.0, "PBE0-D3(BJ)": 34.1, "r²SCAN-D4": 34.0, "ωB97M(2)": 36.8, "CCSD(T)": 36.9}, {"member": "SbCl3(thf) (L = thf, tetrahydrofuran)", "note": "In the lowest form found, thf is only loosely held, over 1.3 times the sum of the covalent radii from the centre.", "ωB97M-V": 42.8, "PBE0-D3(BJ)": 40.0, "r²SCAN-D4": 38.9, "ωB97M(2)": 42.6, "CCSD(T)": 43.3}, {"member": "SbCl3(SMe2) (L = SMe2, dimethyl sulfide)", "ωB97M-V": 37.6, "PBE0-D3(BJ)": 44.3, "r²SCAN-D4": 41.3, "ωB97M(2)": 36.8, "CCSD(T)": 36.7}], "agreement": {"margin": 4.0, "all methods": {"on_each_member's_sign": {"agree": 14, "disagree": 0}, "on_each_pair's_order": {"agree": 77, "disagree": 3, "too_close_to_tell": 11}}, "PBE0-D3(BJ) against ωB97M-V": {"on_each_member's_sign": {"agree": 14, "disagree": 0}, "on_each_pair's_order": {"agree": 78, "disagree": 3, "too_close_to_tell": 10}, "mean_difference": 3.14, "mean_absolute_difference_as_percent_of_the_mean_size": 10.9, "mean_absolute_difference_in_changes_between_members_as_percent_of_their_mean_size": 31.5}, "r²SCAN-D4 against ωB97M-V": {"on_each_member's_sign": {"agree": 14, "disagree": 0}, "on_each_pair's_order": {"agree": 77, "disagree": 2, "too_close_to_tell": 12}, "mean_difference": 1.49, "mean_absolute_difference_as_percent_of_the_mean_size": 8.0, "mean_absolute_difference_in_changes_between_members_as_percent_of_their_mean_size": 25.7}, "ωB97M(2) against ωB97M-V": {"on_each_member's_sign": {"agree": 14, "disagree": 0}, "on_each_pair's_order": {"agree": 81, "disagree": 0, "too_close_to_tell": 10}, "mean_difference": -0.479, "mean_absolute_difference_as_percent_of_the_mean_size": 2.9, "mean_absolute_difference_in_changes_between_members_as_percent_of_their_mean_size": 7.6}, "CCSD(T) against ωB97M-V": {"on_each_member's_sign": {"agree": 14, "disagree": 0}, "on_each_pair's_order": {"agree": 81, "disagree": 0, "too_close_to_tell": 10}, "mean_difference": -0.664, "mean_absolute_difference_as_percent_of_the_mean_size": 4.2, "mean_absolute_difference_in_changes_between_members_as_percent_of_their_mean_size": 11.6}}}, {"quantity": "the length of the bond that breaks, in Å", "methods_and_checks": ["Relaxed in PBE0-D3(BJ), in the DFT code. On 33 measured gas-phase bond lengths, PBE0-D3(BJ) is off by a mean of 0.009 Å (0.5%), and passes the marks that were set beforehand."], "members": [{"member": "SbCl3(PMe3) (L = PMe3, trimethylphosphine)", "PBE0-D3(BJ)": 2.562}, {"member": "SbCl3(NH3) (L = NH3, ammine)", "PBE0-D3(BJ)": 2.669}, {"member": "SbCl3(NH2Me) (L = NH2Me, methylamine)", "PBE0-D3(BJ)": 2.594}, {"member": "SbCl3(NHMe2) (L = NHMe2, dimethylamine)", "PBE0-D3(BJ)": 2.598}, {"member": "SbCl3(NMe3) (L = NMe3, trimethylamine)", "PBE0-D3(BJ)": 2.649}, {"member": "SbCl3(py) (L = py, pyridine)", "PBE0-D3(BJ)": 2.638}, {"member": "SbCl3(SMe2) (L = SMe2, dimethyl sulfide)", "PBE0-D3(BJ)": 3.088}]}]}